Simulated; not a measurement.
{"formula": "LaMg4", "space_group": "Immm", "property": "orbital make-up of the electronic states", "method": {"name": "r²SCAN, with Löwdin's projections of the states", "program": "our DFT code", "known_error": "In our tests on 61 crystals, our DFT code and VASP agreed within 0.05 eV on a centre and 1 point on a share nine times in ten, but another choice of orbitals often changes a share by 10 to 60% of itself, and typically moves a centre by 0.1 eV, or by 0.3 for an early metal's d and 0.7 for a metal's p."}, "notes": ["Our DFT code projects the states on free atoms' orbitals, made orthogonal by Löwdin's method, and our own script averages over energy, so counts and shares are approximate.", "A shell's centre is the mean energy of the middle 80% of its filled states, over all its element's atoms, and its marks are the means around their 10% and 90% points. Its count includes its share of the bonds, so a formally empty shell has one too.", "Energies are from the Fermi level, and states are counted down to −12 eV, or −17 for La 5d. A shell may have gaps between its marks, so its centre is a mean and needn't be a level. Weight in a distant band can pull a mark far out, and the centre too.", "Densities of states are of both spins, and are converged to about 5%, except beside narrow peaks and in dips. Those at the Fermi level are averaged over about 0.1 eV, so beside a steep edge they take in its tail.", "The d shell of La is wide enough to take in part of the neighbours' states, so its weight in the filled states and at the Fermi level can be too high.", "The f shell of La is empty in the free atom, so its count is mixed in from other states, and its weight in the filled states and at the Fermi level depends much on the projection."], "caution": "Some of these results are doubtful; see the notes after them.", "structure": {"cell": {"a": 3.462, "b": 5.233, "c": 14.559}, "sites": [["La", "2a", 0, 0, 0], ["Mg", "4i", 0, 0, 0.3962], ["Mg", "4j", 0.5, 0, 0.2182]], "relaxed_in": "r²SCAN", "starting_structure": "a calculated one from the Alexandria database"}, "values": {"filled_shells": {"La 5d": {"electrons_per_atom": 3.1, "centre_eV": -1.32, "lower_mark_eV": -3.1, "upper_mark_eV": -0.2}, "La 4f": {"electrons_per_atom": 0.1, "centre_eV": -0.71, "lower_mark_eV": -2.1, "upper_mark_eV": -0.1}}, "states_at_the_fermi_level_per_eV_per_atom": 0.62, "mean_states_per_eV_per_atom_in_ranges_from_the_fermi_level": {"−1.5 to 0 eV": 0.57, "−0.3 to 0 eV": 0.6, "0 to 0.3 eV": 0.64, "0 to 1.5 eV": 0.68}, "shares_at_the_fermi_level_percent": {"La 5d": 44, "La 4f": 4, "the rest": 51}, "states_at_the_fermi_level_per_eV_per_atom_of_its_element": {"La 5d": 1.36, "La 4f": 0.14}}, "ground_state": {"method": "r²SCAN", "program": "our DFT code", "energy_above_hull_meV_per_atom": 69, "magnetic_order": "none"}, "notes_on_the_results": {"notes": ["Within 1.5 eV of the Fermi level the density of states, per eV and atom and averaged over about 0.1 eV, is highest (0.96) at the upper end of that range. Within 1.5 eV of the Fermi level it is lowest (0.45) at the lower end of that range.", "The rest of the states lies in shells that aren't named, such as most elements' outer s, or in no orbital, as between the atoms. At the Fermi level it is so large that the named shells are a poor description. Most metals' empty p shells aren't projected on, so their neighbours' counts and shares take in part of that weight."]}, "run_times": {"this_property": ["Our DFT code, r²SCAN single point with density of states (5 atoms, 11×11×11 k-mesh, 20×20×20 k-mesh for the density of states): 24 s on 16 vCPUs (AMD EPYC)."]}}